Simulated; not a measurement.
{"title": "First ligand exchange, on α-cristobalite SiO₂(101) with 4.9 single silanols per nm²: Ir(MeCp)(chd) binds at O–H and loses MeCp as MeCpH", "sort": "first ligand exchange", "process": "Steps of this sort occur in a precursor's half-cycle of atomic layer deposition. These molecules and this surface are one of many combinations that were calculated for comparison, and need not be a working process.", "equation": "O–H* + Ir(MeCp)(chd) → O–Ir(chd)* + MeCpH", "notation": "A star marks what is bound to the surface. MeCp is methylcyclopentadienyl and chd is 1,3-cyclohexadiene.", "surface": "α-cristobalite SiO₂(101) with 4.9 single silanols per nm²", "molecules": ["Ir(MeCp)(chd), (1,3-cyclohexadiene)(methylcyclopentadienyl)iridium", "MeCpH, 1-methylcyclopentadiene"], "method": {"slab": "The slab was cut from the bulk crystal, with two sheets of tetrahedra. Its lowest layers are held at the bulk's places, and their cut bonds are capped with H. Its top was annealed with the learned potential PET-MAD-S 1.6, and r²SCAN+rVV10 then chose among several forms. The cell has r²SCAN+rVV10's own lattice constants. For this record DFT relaxed all but the 40 held atoms of the slab's 112 (Si₃₂H₁₆O₆₄), in a periodic cell of 12.86 by 12.86 Å at 99° (1.63 nm²) that is 27.5 Å high.", "dft": "Plane-wave PAW DFT in our DFT code, with a cutoff of 570 eV (around which the plane waves fade out), the Γ point alone, Gaussian smearing of 0.01 eV and a dipole correction. Each gas is one molecule in a box, at the same cutoff. Structures were converged on r²SCAN+rVV10's own forces, to 0.03 eV/Å unless a doubt says otherwise, by our optimiser, in which a learned potential only chooses the next point. Each energy is then a single point with a search for lower electronic states, magnetic ones included. The values in HSE06-D3(BJ), rev-vdW-DF2, RPBE and ωB97M-V are such single points on r²SCAN+rVV10's structures, and not those methods' own minima or saddles. RPBE has no dispersion term, so can put a state that dispersion binds, as it does a large adsorbed molecule, far too high.", "search": "Paths were searched with the potential PET-MAD (PET-MAD-S 1.6, learned from r²SCAN without spin), with D3(BJ) added. From 16 choices of reacting atoms it relaxed 207 poses with the bonds half made, tried to climb from 32 of them to saddles, and drove the bonds from 20 other starts, and found 48 paths, repeats included. The choices were of these sorts: at an OH bonded to one Si, with that group's own hydrogen; at an OH bonded to one Si, with the proton of a neighbour, an OH bonded to one Si; at an OH bonded to one Si, with that group's own hydrogen, from a start that also touches an OH bonded to one Si. A second learned potential made 192 further searches for saddles and relaxed 200 poses of the adsorbed gas. The path that is given began as the second potential's proposal. 9 of the lowest paths were then tried in DFT. The record gives one that runs downhill from the gas if there is one, and otherwise the lowest, preferring those without side reactions. Each saddle has a negative curvature in DFT, and was followed down on both sides. A lower path, or another reaction altogether, may exist. Any barrier between the gas and the path's start wasn't searched for in DFT.", "zero_point_terms": "They are harmonic, from the vibrations of 17 atoms at and around the reacting bonds, with all the others held. Each is for r²SCAN+rVV10's own states, and needn't suit a method whose value is between others. None is given for a value whose free molecule isn't wholly among those atoms.", "warnings": "The optimiser's points go through the program's interface for dynamics, which can warn of a trajectory's energy whenever the search jumps to an unrelated structure. A real change of electronic state at a given structure shows against its single point, and is then listed as a doubt."}, "known_errors": ["This sort of step missed our check against measurements. Against 4 measured apparent activation energies, of silanes with silica's OH and of water with Al–CH₃, with zero-point terms added, r²SCAN+rVV10 was off by 0.27 eV on average (31% of their mean size), and too low in 2. On the same structures the error was 0.26 eV (30%) in HSE06-D3(BJ), 0.28 eV (33%) in rev-vdW-DF2, 0.48 eV (56%) in RPBE. Of 5 differences over 0.3 eV between those cases, r²SCAN+rVV10 had the right sign in 3, and was off by 0.45 eV (55%) on average. One reference was measured in supercritical CO₂, and one is our slope through two measured rates. No barrier of a metal precursor, or on a nitride, was checked. As a rough test of energies, one molecule's ligand exchanges in r²SCAN+rVV10 released this share of a whole cycle's measured heat, which includes the film's condensation: 72% for Al₂O₃.", "In 97 random steps of this kind, searched with one potential, a second search with twice the tries found a path more than 0.1 eV lower, or one with no barrier, in 16, where barriers averaged 0.9 eV. Three slower ones hadn't ended, and neither search can find a mechanism that wasn't among its routes.", "On our structures, mostly of non-metals, VASP's single points repeated 133 of r²SCAN+rVV10's barriers to 0.008 eV on average (1% of their mean size), and 159 reaction energies to 0.012 eV (1%). A finer k-mesh moved such values by under 0.01 eV on average (under 1%), and by 0.17 eV at most.", "Energies are electronic ones, extrapolated to no smearing, with no zero-point, thermal or entropy terms and no spin–orbit coupling. They hold for this slab and coverage, and the slab's size wasn't varied for this case."], "reacting_bonds": {"site_and_mechanism": "at an OH bonded to one Si, with that group's own hydrogen", "bonds_to_form": ["H109–C117", "Ir113–O105"], "bonds_to_break": ["O105–H109"], "bonds_free_to_break_or_stay": ["Ir113–C114", "Ir113–C115", "Ir113–C117", "Ir113–C118", "Ir113–C119"]}, "outcome": "One saddle was found on the path. The path's largest rise is from the adsorbed complex to the products apart.", "values": [{"quantity": "barrier", "definition": "The energy of the saddle less that of the adsorbed complex. The path itself starts 0.16 eV above the latter, and no barrier between those two was calculated.", "eV": {"r²SCAN+rVV10": 1.57, "HSE06-D3(BJ)": 1.75, "rev-vdW-DF2": 1.41, "RPBE": 1.42, "ωB97M-V": 1.8}, "agreement": "The slab's 4 methods with dispersion span 0.39 eV, or 25% of r²SCAN+rVV10's value.", "zero_point_term_to_add_eV": {"r²SCAN+rVV10": -0.07}}, {"quantity": "saddle's energy from the gas", "definition": "The energy of the saddle less that of the reactants apart. It's negative where the saddle lies below the gas's level.", "eV": {"r²SCAN+rVV10": 0.65, "HSE06-D3(BJ)": 0.74, "rev-vdW-DF2": 0.62, "RPBE": 1.72, "ωB97M-V": 0.83}, "agreement": "The slab's 4 methods with dispersion agree on the sign, and span 0.21 eV, or 32% of r²SCAN+rVV10's value. RPBE, without dispersion, has the same sign as r²SCAN+rVV10."}, {"quantity": "reverse barrier", "definition": "The energy of the saddle less that of the path's end.", "eV": {"r²SCAN+rVV10": 0.66, "HSE06-D3(BJ)": 0.59, "rev-vdW-DF2": 0.57, "RPBE": 0.37, "ωB97M-V": 0.67}, "agreement": "The slab's 4 methods with dispersion span 0.10 eV, or 15% of r²SCAN+rVV10's value.", "zero_point_term_to_add_eV": {"r²SCAN+rVV10": -0.09}}, {"quantity": "largest rise", "definition": "Each method's own largest rise from one state to a later one, between the reactants and the products, among the states that it calculated. In r²SCAN+rVV10 it's from the adsorbed complex to the products apart.", "eV": {"r²SCAN+rVV10": 2.41, "HSE06-D3(BJ)": 2.58, "rev-vdW-DF2": 2.21, "RPBE": 1.72, "ωB97M-V": 2.66}, "agreement": "The slab's 4 methods with dispersion span 0.45 eV, or 19% of r²SCAN+rVV10's value.", "zero_point_term_to_add_eV": {"r²SCAN+rVV10": -0.06}}, {"quantity": "adsorption energy", "definition": "The energy of the adsorbed complex less that of the reactants apart. It's negative where the gas binds, before it reacts. Only places near the reacting sites were searched.", "eV": {"r²SCAN+rVV10": -0.92, "HSE06-D3(BJ)": -1.01, "rev-vdW-DF2": -0.79, "RPBE": 0.3, "ωB97M-V": -0.97}, "agreement": "The slab's 4 methods with dispersion agree on the sign, and span 0.22 eV, or 24% of r²SCAN+rVV10's value. RPBE, without dispersion, has the opposite sign to r²SCAN+rVV10."}, {"quantity": "reaction energy", "definition": "The energy of the products apart less that of the reactants apart. It's negative where the step releases energy. The surface after was relaxed from this path's end, and may not be in its lowest form.", "eV": {"r²SCAN+rVV10": 1.49, "HSE06-D3(BJ)": 1.57, "rev-vdW-DF2": 1.42, "RPBE": 1.34, "ωB97M-V": 1.69}, "agreement": "The slab's 4 methods with dispersion agree on the sign, and span 0.27 eV, or 18% of r²SCAN+rVV10's value. RPBE, without dispersion, has the same sign as r²SCAN+rVV10."}, {"quantity": "reaction energy to the lowest product found", "definition": "The same equation's energy, to the lowest product of a separate search over sites and conformers, which a learned potential proposed and DFT relaxed. No path to that product was calculated. This case's series take this value. Its route or site, before it relaxed: at an OH bonded to one Si, with that group's own hydrogen. In it O98 is bonded to Si74 and Ir113; Ir113 is bonded to O98, C129, C132, C130 and C131.", "eV": {"r²SCAN+rVV10": 1.15, "HSE06-D3(BJ)": 1.18, "rev-vdW-DF2": 1.08, "RPBE": 1.26, "ωB97M-V": 1.31}, "agreement": "The slab's 4 methods with dispersion agree on the sign, and span 0.23 eV, or 20% of r²SCAN+rVV10's value. RPBE, without dispersion, has the same sign as r²SCAN+rVV10."}, {"quantity": "reaction energy before anything leaves", "definition": "The energy of the path's end less that of the reactants apart.", "eV": {"r²SCAN+rVV10": -0.01, "HSE06-D3(BJ)": 0.15, "rev-vdW-DF2": 0.05, "RPBE": 1.35, "ωB97M-V": 0.16}, "agreement": "The slab's 4 methods with dispersion lie on both sides of zero, and span 0.17 eV."}, {"quantity": "desorption energy of what leaves", "definition": "The energy of the products apart less that of the path's end. It includes the surface's relaxation afterwards, and no barrier to it was searched for.", "eV": {"r²SCAN+rVV10": 1.5, "HSE06-D3(BJ)": 1.42, "rev-vdW-DF2": 1.37, "RPBE": -0.01, "ωB97M-V": 1.53}, "agreement": "The slab's 4 methods with dispersion agree on the sign, and span 0.16 eV, or 11% of r²SCAN+rVV10's value.", "zero_point_term_to_add_eV": {"r²SCAN+rVV10": -0.08}}], "rate_constants": {"about": "log₁₀ of rates in s⁻¹ over one saddle at one site, by harmonic transition-state theory. Each takes its method's energies, and r²SCAN+rVV10's quantum vibrations of the atoms that the zero-point terms cover, with those under 50 cm⁻¹ raised to that. The spread is that of the methods with dispersion. It isn't the whole error, since tunnelling, other paths, anharmonic motion and the other atoms' entropy are left out. None is given where a barrier is too low for the theory, or from a molecule that the method binds by under 3kT. They haven't been checked against measurements, and aren't rates of growth or etching.", "tables": [{"of": "From the adsorbed complex over the saddle. The molecule can desorb instead, so this doesn't rank gases by how readily they react. The products lie above this saddle, so the whole step can be far slower.", "rates": [{"celsius": 100, "log10_per_second": {"r²SCAN+rVV10": -7.9, "HSE06-D3(BJ)": -10.3, "rev-vdW-DF2": -5.7, "RPBE": null, "ωB97M-V": -11.0}, "spread_in_decades": 5.3}, {"celsius": 200, "log10_per_second": {"r²SCAN+rVV10": -3.7, "HSE06-D3(BJ)": -5.6, "rev-vdW-DF2": -1.9, "RPBE": null, "ωB97M-V": -6.1}, "spread_in_decades": 4.2}, {"celsius": 300, "log10_per_second": {"r²SCAN+rVV10": -0.9, "HSE06-D3(BJ)": -2.5, "rev-vdW-DF2": 0.5, "RPBE": null, "ωB97M-V": -2.9}, "spread_in_decades": 3.4}, {"celsius": 400, "log10_per_second": {"r²SCAN+rVV10": 1.1, "HSE06-D3(BJ)": -0.3, "rev-vdW-DF2": 2.3, "RPBE": null, "ωB97M-V": -0.7}, "spread_in_decades": 3.0}]}, {"of": "Backwards from the path's end over the saddle. The molecule can desorb instead, so this doesn't rank gases by how readily they react.", "rates": [{"celsius": 100, "log10_per_second": {"r²SCAN+rVV10": 5.0, "HSE06-D3(BJ)": 6.0, "rev-vdW-DF2": 6.3, "RPBE": null, "ωB97M-V": 4.9}, "spread_in_decades": 1.4}, {"celsius": 200, "log10_per_second": {"r²SCAN+rVV10": 6.7, "HSE06-D3(BJ)": 7.5, "rev-vdW-DF2": 7.7, "RPBE": null, "ωB97M-V": 6.6}, "spread_in_decades": 1.1}, {"celsius": 300, "log10_per_second": {"r²SCAN+rVV10": 7.8, "HSE06-D3(BJ)": 8.5, "rev-vdW-DF2": 8.6, "RPBE": null, "ωB97M-V": 7.8}, "spread_in_decades": 0.8}, {"celsius": 400, "log10_per_second": {"r²SCAN+rVV10": 8.6, "HSE06-D3(BJ)": 9.1, "rev-vdW-DF2": 9.3, "RPBE": null, "ωB97M-V": 8.5}, "spread_in_decades": 0.8}]}]}, "states": {"about": "All of these are r²SCAN+rVV10's, unless a key names another method. An atom's number is its place in the cell, and a bonded neighbour is any atom within about 1.3 times the sum of the covalent radii, which at a saddle can be a mere contact. Energies count from the surface before the step, with any arriving gas far away. An imaginary wavenumber is from DFT's curvature along a direction that the optimiser's model gave, so its size is a lower limit. Stiff vibrations are the harmonic ones above 1300 cm⁻¹, of the atoms around the reacting bonds alone. A slab's gap and edges are those of the whole thin slab at its k-points, surface states and underside included, so they aren't the material's own. Where a molecule has no bound empty level, its LUMO is a state of its box. The dipole is the whole cell's, and is positive where its positive end is on top.", "in_order": [{"state": "the surface before the step", "is": "a minimum", "lengths_Å": {"O105–H109": 0.96}, "stiff_vibrations_per_cm": [3802], "bonded_neighbours_Å": {"O105": "H109 0.96, Si81 1.63", "H109": "O105 0.96"}, "bader_charges_e": {"O105": -1.45, "H109": 0.62}, "gap_eV": {"r²SCAN+rVV10": 6.72, "HSE06-D3(BJ)": 7.77}, "band_edges_from_the_vacuum_eV": {"r²SCAN+rVV10": {"highest_filled": -8.31, "lowest_empty": -1.59}, "HSE06-D3(BJ)": {"highest_filled": -9.17, "lowest_empty": -1.4}}, "dipole_e_Å": -0.08}, {"state": "the arriving gas", "is": "a molecule of IrC₁₂H₁₅", "lengths_Å": {"Ir113–C114": 2.18, "Ir113–C115": 2.21, "Ir113–C117": 2.27, "Ir113–C118": 2.27, "Ir113–C119": 2.2}, "bonded_neighbours_Å": {"Ir113": "9 C at 2.11 to 2.27", "C114": "H120 1.08, C119 1.44, C115 1.44, Ir113 2.18", "C115": "C117 1.43, C114 1.44, C116 1.49, Ir113 2.21", "C117": "H124 1.08, C118 1.42, C115 1.43, Ir113 2.27", "C118": "H125 1.08, C117 1.42, C119 1.43, Ir113 2.27", "C119": "H126 1.08, C118 1.43, C114 1.44, Ir113 2.20"}, "bader_charges_e": {"Ir113": 0.56, "C114": -0.12, "C115": -0.09, "C117": -0.1, "C118": -0.09, "C119": -0.11}, "homo_lumo_gap_eV": {"r²SCAN+rVV10": 4.47, "HSE06-D3(BJ)": 4.78}}, {"state": "the adsorbed complex", "is": "a minimum off the path, the lowest that was found with the gas whole, which may lie at another site", "energy_eV": -0.92, "lengths_Å": {"Ir113–C114": 2.18, "Ir113–C115": 2.21, "Ir113–C117": 2.27, "Ir113–C118": 2.28, "Ir113–C119": 2.2, "Ir113–H102": 2.52, "C118–H102": 2.49}, "bonded_neighbours_Å": {"H102": "O98 0.98", "Ir113": "9 C at 2.12 to 2.28", "C114": "H120 1.08, C119 1.43, C115 1.44, Ir113 2.18", "C115": "C117 1.43, C114 1.44, C116 1.49, Ir113 2.21", "C117": "H124 1.08, C118 1.43, C115 1.43, Ir113 2.27", "C118": "H125 1.08, C117 1.43, C119 1.43, Ir113 2.28", "C119": "H126 1.08, C118 1.43, C114 1.43, Ir113 2.20"}, "bader_charges_e": {"H102": 0.6, "Ir113": 0.51, "C114": -0.12, "C115": -0.09, "C117": -0.1, "C118": -0.11, "C119": -0.11, "sum over the atoms from the gas": 0.07}, "gap_eV": {"r²SCAN+rVV10": 3.86, "HSE06-D3(BJ)": 4.52}, "dipole_e_Å": 0.25}, {"state": "the path's start", "is": "a minimum", "energy_eV": -0.76, "lengths_Å": {"H109–C117": 2.49, "Ir113–O105": 3.54, "O105–H109": 0.98, "Ir113–C114": 2.18, "Ir113–C115": 2.24, "Ir113–C117": 2.3, "Ir113–C118": 2.27, "Ir113–C119": 2.18}}, {"state": "the saddle", "is": "a saddle", "energy_eV": 0.65, "lengths_Å": {"H109–C117": 1.15, "Ir113–O105": 3.4, "O105–H109": 1.85, "Ir113–C114": 2.22, "Ir113–C115": 2.29, "Ir113–C117": 2.4, "Ir113–C118": 2.25, "Ir113–C119": 2.19}, "angles_deg": {"O105–H109–C117": 160, "Ir113–C117–H109": 74, "H109–O105–Ir113": 42, "C114–Ir113–O105": 109, "C115–Ir113–O105": 73, "C117–Ir113–O105": 58, "C118–Ir113–O105": 88, "C119–Ir113–O105": 120}, "imaginary_wavenumber_per_cm": 81, "bonded_neighbours_Å": {"O105": "Si81 1.58", "H109": "C117 1.15", "Ir113": "9 C at 2.08 to 2.40", "C114": "H120 1.08, C115 1.40, C119 1.46, Ir113 2.22", "C115": "C114 1.40, C116 1.48, C117 1.50, Ir113 2.29", "C117": "H124 1.10, H109 1.15, C118 1.49, C115 1.50, Ir113 2.40", "C118": "H125 1.08, C119 1.40, C117 1.49, Ir113 2.25", "C119": "H126 1.08, C118 1.40, C114 1.46, Ir113 2.19"}, "bader_charges_e": {"O105": -1.58, "H109": 0.2, "Ir113": 0.61, "C114": -0.1, "C115": -0.09, "C117": -0.12, "C118": -0.08, "C119": -0.09}, "gap_eV": {"r²SCAN+rVV10": 2.99, "HSE06-D3(BJ)": 3.78}, "dipole_e_Å": 1.11}, {"state": "the path's end", "is": "a minimum", "energy_eV": -0.01, "lengths_Å": {"H109–C117": 1.09, "Ir113–O105": 2.2, "O105–H109": 2.29, "Ir113–C114": 2.14, "Ir113–C115": 2.26, "Ir113–C117": 2.8, "Ir113–C118": 2.42, "Ir113–C119": 2.21}, "bonded_neighbours_Å": {"O105": "Si81 1.59, Ir113 2.20", "H109": "C117 1.09", "Ir113": "8 C at 2.12 to 2.42, O105 2.20", "C114": "H120 1.08, C115 1.41, C119 1.46, Ir113 2.14", "C115": "C114 1.41, C116 1.49, C117 1.51, Ir113 2.26", "C117": "H109 1.09, H124 1.10, C118 1.50, C115 1.51", "C118": "H125 1.08, C119 1.39, C117 1.50, Ir113 2.42", "C119": "H126 1.08, C118 1.39, C114 1.46, Ir113 2.21"}, "bader_charges_e": {"O105": -1.49, "H109": 0.05, "Ir113": 0.77, "C114": -0.1, "C115": -0.07, "C117": 0.07, "C118": -0.08, "C119": -0.09}, "gap_eV": {"r²SCAN+rVV10": 3.45, "HSE06-D3(BJ)": 4.31}, "dipole_e_Å": 0.67}, {"state": "the surface after the step", "is": "a minimum", "lengths_Å": {"Ir113–O105": 1.93}, "bonded_neighbours_Å": {"O105": "Si81 1.62, Ir113 1.93", "Ir113": "O105 1.93, C132 2.07, C129 2.09, C131 2.10, C130 2.11"}, "bader_charges_e": {"O105": -1.42, "Ir113": 0.57}, "gap_eV": {"r²SCAN+rVV10": 2.82, "HSE06-D3(BJ)": 3.88}, "band_edges_from_the_vacuum_eV": {"r²SCAN+rVV10": {"highest_filled": -5.31, "lowest_empty": -2.49}, "HSE06-D3(BJ)": {"highest_filled": -5.94, "lowest_empty": -2.07}}, "dipole_e_Å": 0.61}, {"state": "the leaving gas", "is": "a molecule of C₆H₈", "lengths_Å": {"H109–C117": 1.1}, "bonded_neighbours_Å": {"H109": "C117 1.10", "C114": "H120 1.08, C115 1.35, C119 1.46", "C115": "C114 1.35, C116 1.49, C117 1.50", "C117": "H109 1.10, H124 1.10, C118 1.50, C115 1.50", "C118": "H125 1.08, C119 1.35, C117 1.50", "C119": "H126 1.08, C118 1.35, C114 1.46"}, "bader_charges_e": {"H109": 0.02, "C114": -0.04, "C115": -0.03, "C117": 0.01, "C118": -0.05, "C119": -0.04}, "homo_lumo_gap_eV": {"r²SCAN+rVV10": 3.97, "HSE06-D3(BJ)": 4.78}}]}, "structures": {"about": "Positions in Å of the reacting groups and the atoms that hold them, with the vacuum along +z. The slab is periodic in its plane, so two bonded atoms may be printed a cell apart. The minima and saddles are r²SCAN+rVV10's.", "the path's start": "Si81 5.06 12.24 12.73; O105 4.84 11.48 14.15; H109 5.08 12.01 14.94; Ir113 5.68 13.85 16.64; C114 6.94 12.84 18.11; C115 6.75 11.91 17.03; C116 6.17 10.54 17.14; C117 7.35 12.48 15.86; C118 7.90 13.75 16.19; C119 7.64 13.98 17.58; H120 6.65 12.68 19.13; H121 5.79 10.18 16.18; H122 6.94 9.84 17.47; H123 5.35 10.51 17.87; H124 7.41 12.00 14.89; H125 8.42 14.41 15.52; H126 7.94 14.85 18.14; C127 3.44 15.26 18.19; C128 2.75 14.04 17.56; C129 3.57 13.53 16.39; C130 4.07 14.47 15.40; C131 4.70 15.61 15.98; C132 4.71 15.58 17.42; H133 2.78 16.13 18.19; H134 3.70 15.06 19.23; H135 2.65 13.23 18.29; H136 1.73 14.29 17.24; H137 3.25 12.56 16.01; H138 4.06 14.32 14.33; H139 5.22 16.35 15.38; H140 5.36 16.30 17.90", "the saddle": "Si81 4.94 12.17 12.75; O105 4.62 11.31 14.04; H109 6.24 11.60 14.89; Ir113 5.88 13.35 16.45; C114 7.04 12.12 17.89; C115 6.51 11.21 16.97; C116 5.57 10.09 17.23; C117 7.11 11.46 15.62; C118 7.93 12.68 15.82; C119 7.92 13.03 17.17; H120 6.83 12.15 18.94; H121 4.83 10.03 16.43; H122 6.12 9.14 17.23; H123 5.07 10.19 18.19; H124 7.60 10.59 15.16; H125 8.51 13.17 15.05; H126 8.47 13.85 17.62; C127 4.38 15.16 18.30; C128 3.32 14.15 17.81; C129 3.74 13.55 16.49; C130 4.28 14.39 15.47; C131 5.28 15.30 15.90; C132 5.54 15.20 17.32; H133 3.97 16.16 18.40; H134 4.76 14.88 19.28; H135 3.19 13.35 18.54; H136 2.34 14.64 17.70; H137 3.16 12.69 16.14; H138 4.10 14.23 14.41; H139 5.84 15.93 15.22; H140 6.42 15.72 17.68", "the path's end": "Si81 5.03 12.24 12.85; O105 4.68 11.62 14.27; H109 6.26 10.05 14.80; Ir113 5.31 12.72 16.07; C114 6.15 11.60 17.68; C115 5.64 10.60 16.82; C116 4.50 9.69 17.11; C117 6.69 10.30 15.76; C118 7.43 11.60 15.76; C119 7.26 12.23 16.99; H120 5.82 11.82 18.69; H121 3.86 9.58 16.23; H122 4.86 8.69 17.36; H123 3.89 10.07 17.93; H124 7.34 9.47 16.06; H125 8.15 11.90 15.01; H126 7.84 13.07 17.36; C127 4.29 14.57 18.23; C128 3.03 13.87 17.68; C129 3.30 13.38 16.28; C130 3.98 14.26 15.35; C131 5.16 14.86 15.85; C132 5.41 14.49 17.22; H133 4.09 15.62 18.47; H134 4.61 14.10 19.16; H135 2.76 13.02 18.31; H136 2.17 14.55 17.67; H137 2.54 12.74 15.86; H138 3.74 14.32 14.30; H139 5.81 15.46 15.22; H140 6.39 14.78 17.61"}, "run_times": ["search for the step's paths with the learned potential PET-MAD and D3(BJ) (140 atoms): 6,413 s on 16 vCPUs (AMD EPYC).", "first guesses at the step's saddles with the learned potential PET-MAD and D3(BJ), 2 runs (140 atoms): 465 to 488 s each on 16 vCPUs (AMD EPYC, Intel Xeon).", "searches for saddles and their ends with a learned potential, and not DFT, 3 runs (140 atoms): 21 to 146 s each on one shared H100.", "turning groups about their bonds, with no energies: 3 s on 4 vCPUs (AMD EPYC).", "relaxations with a learned potential, and not DFT, 2 runs (126 to 140 atoms): 35 to 56 s each on one shared H100.", "checks of the proposed structures with the learned potential PET-MAD and D3(BJ), 2 runs (140 atoms): 89 to 339 s each on 8 vCPUs (AMD EPYC).", "r²SCAN+rVV10 relaxation in our DFT code, with the learned potential PET-MAD choosing the steps, 11 runs (112 to 140 atoms): 35 to 428 s each on 16 vCPUs (AMD EPYC, AMD EPYC 9755, Intel Xeon).", "r²SCAN+rVV10 single point in our DFT code, with a search for lower electronic states, 14 runs (112 to 140 atoms): 54 to 313 s each on 16 vCPUs (AMD EPYC, AMD EPYC 9755, Intel Xeon, Intel Xeon 6975P-C).", "r²SCAN+rVV10 relaxation of a molecule in our DFT code, with the learned potential PET-MAD choosing the steps (28 atoms): 146 s on 16 vCPUs (Intel Xeon).", "r²SCAN+rVV10 single point of a molecule in our DFT code, with a search for lower electronic states (28 atoms): 98 s on 16 vCPUs (Intel Xeon).", "r²SCAN+rVV10 search for saddles and their ends in our DFT code, with the learned potential PET-MAD choosing the steps (140 atoms): 1,817 s on 16 vCPUs (AMD EPYC).", "search for the lowest product with the learned potential PET-MAD and D3(BJ) (140 atoms): 578 s on 16 vCPUs (AMD EPYC).", "r²SCAN+rVV10 relaxation of a molecule in our DFT code, with the learned potential PET-MAD choosing the steps, 2 runs (14 atoms): 49 to 70 s each on 8 vCPUs (AMD EPYC 9755).", "r²SCAN+rVV10 single point of a molecule in our DFT code, with a search for lower electronic states, 2 runs (14 atoms): 92 to 99 s each on 8 vCPUs (AMD EPYC 9755).", "rev-vdW-DF2 single point in our DFT code, with a search for lower electronic states, 2 runs (112 to 126 atoms): 55 to 76 s each on 16 vCPUs (Intel Xeon).", "RPBE single point in our DFT code, with a search for lower electronic states, 2 runs (112 to 126 atoms): 33 to 34 s each on 16 vCPUs (AMD EPYC, Intel Xeon).", "HSE06-D3(BJ) single point in our DFT code, with a search for lower electronic states, 2 runs (112 to 126 atoms): 234 to 649 s each on 16 vCPUs (AMD EPYC, Intel Xeon).", "a run of our DFT code that needed more memory, 2 runs (126 atoms): 584 to 1,049 s each on 16 vCPUs (Intel Xeon).", "ωB97M-V single point in our DFT code, with a search for lower electronic states (126 atoms): 1,409 s on 32 vCPUs (Intel Xeon).", "rev-vdW-DF2 single point of a molecule in our DFT code, with a search for lower electronic states (28 atoms): 23 s on 16 vCPUs (AMD EPYC).", "RPBE single point of a molecule in our DFT code, with a search for lower electronic states (28 atoms): 25 s on 16 vCPUs (Intel Xeon).", "HSE06-D3(BJ) single point of a molecule in our DFT code, with a search for lower electronic states (28 atoms): 54 s on 16 vCPUs (Intel Xeon).", "ωB97M-V single point of a molecule in our DFT code, with a search for lower electronic states (28 atoms): 339 s on 16 vCPUs (Intel Xeon).", "rev-vdW-DF2 single point of a molecule in our DFT code, with a search for lower electronic states (14 atoms): 71 s on 8 vCPUs (Intel Xeon).", "RPBE single point of a molecule in our DFT code, with a search for lower electronic states (14 atoms): 37 s on 8 vCPUs (Intel Xeon).", "HSE06-D3(BJ) single point of a molecule in our DFT code, with a search for lower electronic states (14 atoms): 98 s on 8 vCPUs (Intel Xeon).", "ωB97M-V single point of a molecule in our DFT code, with a search for lower electronic states (14 atoms): 152 s on 8 vCPUs (Intel Xeon).", "ωB97M-V single point in our DFT code, with a search for lower electronic states (112 atoms): 1,060 s on 16 vCPUs (Intel Xeon).", "rev-vdW-DF2 single points on 4 structures in our DFT code, with a search for lower electronic states (140 atoms): 304 s on 16 vCPUs (Intel Xeon).", "RPBE single points on 4 structures in our DFT code, with a search for lower electronic states (140 atoms): 398 s on 16 vCPUs (Intel Xeon).", "HSE06-D3(BJ) single points on 4 structures in our DFT code, with a search for lower electronic states (140 atoms): 1,248 s on 16 vCPUs (AMD EPYC).", "ωB97M-V single points on 4 structures in our DFT code, with a search for lower electronic states (140 atoms): 6,648 s on 32 vCPUs (Intel Xeon).", "r²SCAN+rVV10 force constants by finite differences in our DFT code, 6 runs (28 to 140 atoms): 272 to 2,145 s each on 16 vCPUs (AMD EPYC, Intel Xeon).", "r²SCAN+rVV10 force constants by finite differences in our DFT code (14 atoms): 1,035 s on 8 vCPUs (Intel Xeon)."]}